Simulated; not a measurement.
{"formula": "VS", "space_group": "Cmcm", "property": "quasiparticle band gap", "method": {"name": "G₀W₀ from r²SCAN, without phonons or spin–orbit coupling, but for the values that name the coupling", "program": "VASP 6.6.1", "known_error": "In our tests on 16 magnetic insulators of 3d metals, G₀W₀ from r²SCAN missed the measured gap, mostly an optical one, by 0.35 eV on average and by 1.1 at worst, and was usually too narrow."}, "notes": ["Whether the gap is direct is judged in the zone of the magnetic cell, which is 4 times as large as the crystal's primitive cell and folds its bands.", "VASP gives the quasiparticle levels, in the ground state's magnetic order, and our own scripts extrapolate them in k-points and basis and interpolate them between k-points.", "The remaining notes are on the crystal's structure and ground state.", "The crystal's structure is within 0.1 Å of space group P6_3/mmc.", "r²SCAN can choose the wrong magnetic order, or give one to a crystal that really has none."], "caution": "Some of these results are doubtful; see the notes after them.", "values": {"band_gap_eV": 1.53, "gap_type": "indirect, but nearly direct", "least_direct_gap_eV": 1.57, "numerical_error_eV": 0.07, "band_gap_with_spin_orbit_eV": 1.54, "band_gap_in_r²SCAN_eV": 1.23, "quasiparticle_weight_at_valence_top": 0.67, "quasiparticle_weight_at_conduction_bottom": 0.69}, "structure": {"cell": {"a": 3.483, "b": 6.154, "c": 5.848}, "sites": [["V", "4a", 0, 0, 0], ["S", "4c", 0, 0.3296, 0.25]], "relaxed_in": "r²SCAN", "starting_structure": "a measured one from the Crystallography Open Database"}, "ground_state": {"method": "r²SCAN", "program": "our DFT code", "energy_above_hull_meV_per_atom": 0, "band_gap_eV": 1.2, "magnetic_order": "antiferromagnetic"}, "notes_on_the_results": {"notes": ["Other k-points, in another valley or along a flat band, lie so near an edge in energy that whether the gap is direct is too close to tell.", "By their charge within the atoms' spheres, at the nearest k-points that were calculated, the states at the top are 75% V d, and those at the bottom 73% V d. In these runs r²SCAN's own gap is 1.23 eV. The electrons' permittivity ε∞, in the RPA on r²SCAN's orbitals, is 11.6 on the finest mesh. The quasiparticles' weights Z are 0.67 at the top and 0.69 at the bottom.", "Convergence: meshes of 2 and 8 k-points, with the screening and the empty bands cut off at 100 eV, put the two edge states 1.65 eV apart. Extrapolating the mesh changes that by +0.01 eV, and extrapolating the basis by −0.14 eV. These steps are numerical, and only their sum is G₀W₀'s gap. The basis's effect was found on a coarse mesh, with cutoffs of up to 340 eV, and carried to these states by a fit on their orbitals. The gap's numerical error is about ±0.07 eV, mostly from the basis.", "With spin–orbit coupling and the spins along c, the gap is 1.54 eV. The shifts are those of like states in PBEsol+U, at the edges' k-points and others near them in energy. They are found in a fixed potential, so any reordering of the d orbitals is left out. Self-consistent r²SCAN+U was tried first, but didn't finish, or didn't reach this state or find its like levels.", "The remaining notes are on the crystal's structure and ground state.", "Its volume ends 11% larger than in the measured structure from which it began, which is beyond the usual error.", "The crystal's relaxation began in space group Pnma with 8 atoms in the primitive cell, and ended within 0.03 Å of the higher symmetry of space group Cmcm.", "In its magnetic order, a distortion shifts atoms by up to 0.09 Å, which is averaged out in the structure that is given."]}, "run_times": {"this_property": ["VASP, G₀W₀@r²SCAN quasiparticle energies with their ground state, 3 runs (16 atoms, 640 bands, 100 eV screening cutoff, spin-polarised): from 3.1 min (2 k-points) to 28 min (2×2×2 k-mesh) on 16 vCPUs, summing to 35 min.", "VASP, G₀W₀@r²SCAN quasiparticle energies with their ground state, 2 runs (16 atoms, 2 k-points, spin-polarised): 21 min (2,464 bands, 260 eV screening cutoff) and 1.7 h (3,648 bands, 340 eV screening cutoff) on 32 vCPUs.", "VASP, ground state for G₀W₀, unfinished, 2 runs (4 atoms, 4 k-points): 2.4 to 3.0 min each on 16 vCPUs.", "VASP, r²SCAN+U band energies with and without spin–orbit coupling, including ground states in r²SCAN and r²SCAN+U, with its SCF unconverged (16 atoms, 2 k-points, spin-polarised): 23 min on 16 vCPUs (Intel Xeon).", "VASP, PBEsol+U band energies with and without spin–orbit coupling, including ground states in r²SCAN and PBEsol+U (16 atoms, 2 k-points, spin-polarised): 3.2 min on 16 vCPUs (Intel Xeon).", "Together these used 85 vCPU-hours."]}}